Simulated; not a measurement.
{"formula": "La2Cr2Si2N", "space_group": "C2/m", "property": "relaxed structure and formation energy", "method": {"name": "r²SCAN", "program": "dft", "known_error": "On magnetic metals in our tests, it missed measured formation enthalpies by 0.08 eV per atom and volumes by 2% on average. Its competing phases and elements may have used any of our builds. Put on one zero, their energies agreed within 0.13 meV per atom in nine of ten, but about one magnetic run in fifty ended in another state."}, "notes": ["The hull is built from a list of measured and predicted phases of these elements, in the same method. Most of those were relaxed by a learned potential and then loosely by DFT, which in a few left the potential's cell as it was.", "In our tests the cohesive energies of 22 transition metals missed by 0.4 eV per atom on average, and a compound carries its elements' errors in proportion.", "The states at the Fermi level are averaged over about 0.1 eV.", "Our list of phases has no other structure of this formula, so none was compared.", "r²SCAN can give a metal moments that are too large, or that the real one lacks, and can choose the wrong order."], "caution": "Some of these results are doubtful; see the notes after them.", "values": {"formation_energy_eV_per_atom": -0.782, "energy_above_hull_meV_per_atom": 34, "cohesive_energy_eV_per_atom": 4.92, "band_gap_eV": 0.0, "states_at_fermi_level_per_eV_per_atom": 0.2, "unenhanced_sommerfeld_coefficient_mJ_per_K2_per_mol_of_atoms": 0.48, "density_g_per_cm3": 5.76, "volume_Å3_per_atom": 18.62, "magnetic_order": "antiferromagnetic", "kind_of_order_is_decided_in_this_method": true, "net_moment_μB_per_formula_unit": 0.0, "dimensions_of_bonding": 3, "is_polar": false, "nearest_neighbours_Å": {"Cr–N": 1.98, "Cr–Si": 2.53, "La–N": 2.65}, "neighbours": {"La": "2 N at 2.65 Å (97° apart), 5 Si (2 at 3.18 and 3 at 3.20 Å), 6 Cr at 3.22 to 3.68 Å and 3 La (1 at 3.50 and 2 at 3.83 Å)", "Cr": "1 N at 1.98 Å, 3 Si (2 at 2.53 and 1 at 2.56 Å), 2 Cr at 2.85 Å and 5 La (2 at 3.22, 2 at 3.39 and 1 at 3.41 Å)", "Si": "3 Cr (2 at 2.53 and 1 at 2.56 Å), 1 Si at 2.54 Å and 5 La (2 at 3.18 and 3 at 3.20 Å)", "N": "2 Cr at 1.98 Å (180° apart) and 4 La at 2.65 Å [NCr₂La₄ octahedron, angles 83 to 97°]"}, "lowest_mixture_of_other_formulas": [{"formula": "LaCr2Si2", "space_group": "I4/mmm", "share_of_atoms": 0.714, "formation_energy_eV_per_atom": -0.53, "structure_is_by_analogy": true}, {"formula": "LaN", "space_group": "I4mm", "share_of_atoms": 0.286, "formation_energy_eV_per_atom": -1.531, "structure_is_from": "our own calculations"}], "energy_above_that_mixture_meV_per_atom": 34}, "structure": {"cell": {"a": 11.324, "b": 3.976, "c": 7.393, "beta": 128.48}, "sites": [["La", "4i", 0.4319, 0, 0.7133], ["Cr", "4i", 0.2021, 0, 0.0799], ["Si", "4i", 0.137, 0, 0.681], ["N", "2a", 0, 0, 0]], "relaxed_in": "r²SCAN", "before_relaxation": {"source": "a guess, made by putting other elements into a known structure and scaling its cell", "space_group": "C2/m", "cell": {"a": 11.149, "b": 4.065, "c": 7.17, "beta": 128.93}, "sites": [["La", "4i", 0.4432, 0, 0.705], ["Cr", "4i", 0.1901, 0, 0.0837], ["Si", "4i", 0.1813, 0, 0.7479], ["N", "2a", 0, 0, 0]]}}, "notes_on_the_results": {"notes": ["DFT reaches this structure both by itself and after a learned potential has taken the relaxation's first steps. No distortion of lower symmetry was looked for, except any that an order of spins or orbitals brings, so the crystal may be unstable against one.", "The crystal's relaxation moved far from the starting structure.", "The formation energy is relative to double hcp La, antiferromagnetic bcc Cr, diamond Si and N₂ molecules.", "The LaN in the mixture lies 12 meV per atom below a measured form, which is in space group Fm-3m (COD 1537959).", "Its electrons could fill whole bands, but these overlap the next by at least 1.27 eV."]}, "run_times": {"relaxation_and_ground_state": ["The learned potential PET-OMat, first guess at the structure, which DFT may not use (7 atoms): 9 s on 4 vCPUs (AMD EPYC).", "r²SCAN single point, 3 runs (7 atoms): from 11 s (360 k-points, light settings) to 13 s (72 k-points, spin-polarised) on 4 vCPUs (AMD EPYC), summing to 36 s.", "r²SCAN single point, 20 runs (spin-polarised): from 7 s (7 atoms, 360 k-points, light settings) to 21 s (7 atoms, 672 k-points) on 16 vCPUs, summing to 4.1 min.", "r²SCAN relaxation, 5 runs (spin-polarised): from 17 s (14 atoms, 140 k-points, 5 steps) to 37 s (7 atoms, 375 k-points, 11 steps) on 16 vCPUs (AMD EPYC), summing to 2.2 min.", "r²SCAN single point with band energies (7 atoms, 756 k-points, bands at 477 k-points, spin-polarised): 28 s on 16 vCPUs (AMD EPYC).", "Together these used 1.8 vCPU-hours."]}}